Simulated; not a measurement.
{"formula": "CrV2MoO6", "space_group": "R3", "property": "refractive index and optical absorption", "method": {"name": "r²SCAN+U by independent particles, moved to HSE06's gap, without excitons, local fields, phonons or spin–orbit coupling", "program": "our DFT code", "known_error": "We have no test on magnets, and in our tests on 54 other crystals with direct gaps over 1.2 eV, it missed the refractive index measured below the gap by 3% on average."}, "notes": ["In a magnet one shift for all transitions is crude, and those within an ion's own shell, which colour many such crystals, are missing.", "The onsets share the error of HSE06's gap. In our tests on 44 magnetic insulators of 3d metals, HSE06 missed the measured gap, mostly an edge of absorption, by 0.7 eV on average, and was usually too wide.", "The remaining notes are on the crystal's structure and ground state.", "In r²SCAN+U, our DFT code puts Mo₂O₃, of which our lists have no measured sample, 0.2 eV per Mo below a mixture of Mo and MoO₂, with the metal at its fitted energy. VASP, whose U acts on other orbitals, puts it 0.1 eV above. So the energy of a reaction in which trivalent Mo changes its valence is unsure by a few tenths of an eV per Mo, which can bear on the energy above the hull.", "The gap in r²SCAN+U may be too narrow, but a U on Mo or W can also open a gap in a crystal that is really a metal.", "r²SCAN+U can choose the wrong magnetic order, or give one to a crystal that really has none."], "caution": "Some of these results are doubtful; see the notes after them.", "structure": {"cell": {"a": 5.084, "c": 14.056}, "sites": [["Cr", "3a", 0, 0, 0], ["V", "3a", 0, 0, 0.1971], ["V", "3a", 0, 0, 0.6958], ["Mo", "3a", 0, 0, 0.4992], ["O", "9b", 0.0176, 0.3495, 0.2661], ["O", "9b", 0.0423, 0.6806, 0.7618]], "relaxed_in": "r²SCAN+U (U = 1 eV on Cr, 1 eV on V and 2.7 eV on Mo)", "starting_structure": "a calculated one from the Alexandria database"}, "values": {"refractive_index_at_long_wavelengths": 2.41, "electronic_permittivity": 5.83, "refractive_index_at_589_nm": 2.64, "refractive_index_at_589_nm_by_polarisation": {"across c": 2.61, "along c": 2.68}, "birefringence_at_long_wavelengths": 0.056, "birefringence_at_589_nm": 0.066, "abbe_number": null, "onset_of_direct_absorption_at_1_per_μm_eV": 2.39, "onset_above_band_gap_eV": 0.16, "onset_of_direct_absorption_at_10_per_μm_eV": 2.44, "direct_absorption_at_589_nm_per_μm": 0, "efficiency_of_an_ideal_solar_cell_0.5_μm_thick_by_direct_absorption_percent": 13.6}, "ground_state": {"method": "r²SCAN+U", "program": "our DFT code", "energy_above_hull_meV_per_atom": 15, "magnetic_order": "antiferromagnetic"}, "notes_on_the_results": {"notes": ["Every transition is moved up by 1.05 eV, which makes the least direct gap 2.34 eV, as in HSE06. The band gap in HSE06 is 2.23 eV, and without phonons nothing is absorbed between the two.", "The transition across r²SCAN+U's least direct gap is forbidden or nearly so: its Kane energy 2|p|²/m is under 0.01 eV. No transition at that point up to 3.0 eV higher has a mean Kane energy of 1 eV.", "The polarisations' onsets lie close together: their spread, from where one reaches 1 per μm to where all do, is 0.03 eV.", "Up to 9 eV, the mean ε₂, smoothed by 0.1 eV, has 5 peaks, of which the lowest in energy and the most prominent are 2.6 at 2.9 eV, 3.4 at 3.5 eV, 4.0 at 5.4 eV and 6.3 at 7.4 eV.", "The mean index doesn't rise from 656 nm to 486, where it is 2.57 and 2.55, so it has no Abbe number.", "Sunlight (AM1.5G) offers 10.1 mA/cm² above the band gap of 2.23 eV, of which a film 500 nm thick on a mirror, with no reflection at its front, absorbs 7.6 by direct transitions. With only the radiative loss of a perfect absorber with that gap, a film's efficiency would be 13.6%.", "HSE06 can hold up moments and open a false gap in a compound of a 4d or 5d metal that is really a metal, as many ruthenates and molybdates are."]}, "run_times": {"this_property": ["Our DFT code, HSE06 single point with band energies (20 atoms, 32 k-points, bands at 3 k-points, spin-polarised): 62 s on 16 vCPUs (AMD EPYC).", "Our DFT code, r²SCAN+U single point with independent-particle optics (20 atoms, 242 k-points, 121-point k-mesh for the optics, 181 bands, k·p interpolation between the k-points, spin-polarised): 76 s on 16 vCPUs (AMD EPYC).", "Our DFT code, r²SCAN+U single point with independent-particle optics (20 atoms, 242 k-points, 1 k-point for the optics, 65 empty bands, spin-polarised): 37 s on 16 vCPUs (AMD EPYC).", "Together these used 47 vCPU-minutes."]}}